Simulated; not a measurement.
{"formula": "Hf4Ir2In5", "space_group": "P2/m", "property": "orbital make-up of the electronic states", "method": {"name": "r²SCAN, with Löwdin's projections of the states", "program": "our DFT code", "known_error": "In our tests on 61 crystals, our DFT code and VASP agreed within 0.05 eV on a centre and 1 point on a share nine times in ten, but another choice of orbitals often changes a share by 10 to 60% of itself, and typically moves a centre by 0.1 eV, or by 0.3 for an early metal's d and 0.7 for a metal's p."}, "notes": ["Our DFT code projects the states on free atoms' orbitals, made orthogonal by Löwdin's method, and our own script averages over energy, so counts and shares are approximate.", "A shell's centre is the mean energy of the middle 80% of its filled states, over all its element's atoms, and its marks are the means around their 10% and 90% points. Its count includes its share of the bonds, so a formally empty shell has one too.", "Energies are from the Fermi level, and states are counted down to −12 eV, or −17 for Hf 5d, In 5s and In 5p. A shell may have gaps between its marks, so its centre is a mean and needn't be a level. Weight in a distant band can pull a mark far out, and the centre too.", "Densities of states are of both spins, and are converged to about 5%, except beside narrow peaks and in dips. Those at the Fermi level are averaged over about 0.1 eV, so beside a steep edge they take in its tail.", "The rest of the states lies in shells that aren't named, such as most elements' outer s, or in no orbital, as between the atoms. Most metals' empty p shells aren't projected on, so their neighbours' counts and shares take in part of that weight.", "These states are calculated without spin–orbit coupling, which would split Hf 5d, In 5p and Ir 5d."], "structure": {"cell": {"a": 7.584, "b": 3.252, "c": 9.352, "beta": 93.69}, "sites": [["Hf", "2m", 0.2913, 0, 0.5659], ["Hf", "2m", 0.3095, 0, 0.1449], ["Ir", "2n", 0.4172, 0.5, 0.3604], ["In", "1b", 0, 0.5, 0], ["In", "2n", 0.0337, 0.5, 0.3296], ["In", "2n", 0.3439, 0.5, 0.8627]], "relaxed_in": "r²SCAN", "starting_structure": "a calculated one, made by putting other elements into a structure from the Materials Project or the Crystallography Open Database and relaxing it with the learned potential PET-OMat"}, "values": {"filled_shells": {"Hf 5d": {"electrons_per_atom": 3.0, "centre_eV": -2.78, "lower_mark_eV": -5.8, "upper_mark_eV": -0.6}, "Ir 5d": {"electrons_per_atom": 7.9, "centre_eV": -3.6, "lower_mark_eV": -5.2, "upper_mark_eV": -1.8}, "In 5s": {"electrons_per_atom": 1.1, "centre_eV": -6.06, "lower_mark_eV": -8.8, "upper_mark_eV": -2.3}, "In 5p": {"electrons_per_atom": 2.2, "centre_eV": -3.2, "lower_mark_eV": -7.3, "upper_mark_eV": -0.7}}, "states_at_the_fermi_level_per_eV_per_atom": 0.35, "mean_states_per_eV_per_atom_in_ranges_from_the_fermi_level": {"−1.5 to 0 eV": 0.52, "−0.3 to 0 eV": 0.36, "0 to 0.3 eV": 0.35, "0 to 1.5 eV": 0.51}, "shares_at_the_fermi_level_percent": {"Hf 5d": 46, "In 5p": 22, "Ir 5d": 21, "In 5s": 4, "the rest": 7}, "states_at_the_fermi_level_per_eV_per_atom_of_its_element": {"Hf 5d": 0.45, "Ir 5d": 0.41, "In 5s": 0.03, "In 5p": 0.17}}, "ground_state": {"method": "r²SCAN", "program": "our DFT code", "energy_above_hull_meV_per_atom": 29, "magnetic_order": "none"}, "notes_on_the_results": {"notes": ["Within 1.5 eV of the Fermi level the density of states, per eV and atom and averaged over about 0.1 eV, is highest (0.82) at the upper end of that range. Within 1.5 eV of the Fermi level it is lowest (0.34) at +0.30 eV."]}, "run_times": {"this_property": ["Our DFT code, r²SCAN single point with density of states (11 atoms, 220 k-points, 1,260-point k-mesh for the density of states): 58 s on 16 vCPUs (AMD EPYC)."]}}